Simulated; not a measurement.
{"formula": "AgCuIn2S4", "space_group": "I-42m", "property": "band gap", "method": {"name": "HSE06, without phonons or spin–orbit coupling, but for the values that name the coupling", "program": "dft", "known_error": "In our tests on 80 compounds of Cu or Ag, HSE06 missed the measured gap by 0.35 eV on average, and was usually too narrow."}, "notes": ["The change that spin–orbit coupling makes to the gap is from HSE06 made self-consistent with it."], "structure": {"cell": {"a": 5.681, "c": 11.294}, "sites": [["Ag", "2a", 0, 0, 0], ["Cu", "2b", 0, 0, 0.5], ["In", "4d", 0, 0.5, 0.25], ["S", "8i", 0.2315, 0.2315, 0.3803]], "relaxed_in": "r²SCAN", "starting_structure": "a calculated one from the Alexandria database"}, "values": {"band_gap_eV": 1.08, "gap_type": "direct", "valence_top_at": "Γ", "conduction_bottom_at": "Γ", "least_direct_gap_eV": 1.08, "band_gap_with_spin_orbit_eV": 1.07, "least_direct_gap_with_spin_orbit_eV": 1.07}, "ground_state": {"method": "r²SCAN", "program": "dft", "energy_above_hull_meV_per_atom": 6, "band_gap_eV": 0.31, "magnetic_order": "none"}, "run_times": {"this_property": ["HSE06 single point (8 atoms, 75 k-points): 23 s on 16 vCPUs (AMD EPYC).", "r²SCAN+SOC single point with band energies (8 atoms, 75 k-points, with a search for the band edges over many further k-points): 37 s on 16 vCPUs (AMD EPYC).", "HSE06+SOC single point (8 atoms, 75 k-points): 96 s on 16 vCPUs (AMD EPYC).", "Together these used 42 vCPU-minutes."]}}